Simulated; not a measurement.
{"step": "Ni(CH3C(O)CHC(CH2)O)(acac)* → Ni(acac)* + CH3C(O)CHC(CH2)O*", "abbreviations": {"acac": "acetylacetonate, C5H7O2"}, "face": "Ni(111)", "about": "Part of a network of reactions for the thermal atomic layer deposition of Ni on itself. The slab was cut from the crystal at rev-vdW-DF2's lattice (a = 3.497 Å), and is 6.1 Å thick, with its lowest 50% of atoms held. It's a magnet in rev-vdW-DF2, with up to 0.7 μB on an atom, and the learned potentials that proposed its structures take no spin. In rev-vdW-DF2's tests of this slab with Cl, CO and an adatom, a finer k-mesh than the energies' moved an energy of adsorption by up to 0.01 eV (0.8%), a wider cell (where the site was the same) by 0.007 eV (0.4%), and more held layers by 0.01 eV (0.6%), where the percentages are of those energies' mean size. r²SCAN+rVV10 makes the clean slab a stronger magnet than rev-vdW-DF2 does (0.81 μB an atom against 0.65), and can stand apart on it: counted from CH₄ and H₂, it puts a C atom 0.48 eV higher, against at most 0.13 on the pure metals without spin.", "method": "Plane-wave PAW DFT in our DFT code. rev-vdW-DF2 made the structures and vibrations, from starts that learned potentials proposed, and r²SCAN+rVV10, optB88-vdW and RPBE are single points on those structures. optB88-vdW is close kin to rev-vdW-DF2, so their agreement shows little, and RPBE has no dispersion, so it binds large fragments too weakly. A star marks what is adsorbed. Each fragment is alone in its cell on a clean face, where a film that grows is crowded and rough. Energies are electronic, with no zero-point energy unless they say so. The slab is Ni100, with its lowest 50 atoms held, in a cell of 1.32 nm² by 22.5 Å, with a dipole correction. Its k-mesh is 2×2 shifted for structures and 2×2 shifted for energies, which are extrapolated from a Gaussian smearing of 0.2 eV. Each energy had a search for lower electronic states. rev-vdW-DF2's also tested for a magnet, and the other methods have spin only where it found one. Wavenumbers are with the slab held still, so by the reduced mass the stretch of a bond to one of its atoms is too low, by up to about half where that atom is much the lighter. Reactants and products are each at their lowest found, and apart, from runs that aren't among those timed here. Atoms count as bonded within 1.22 times the sum of their covalent radii plus 0.1 Å, and hollows of different stacking aren't told apart.", "search": "The learned potential PET-MAD began 32 scans, and refined the lowest, which it also tried at 24 other places. Another learned potential climbed from 32 copies of the lowest tops. DFT tried 3 of the lowest paths, and a lower one may exist. Moves between sites and conformers are taken to be faster than the step. One calculator jumped between all these structures, which is the likely cause of any warning on its trajectory's energy.", "known_errors": ["Against 15 barriers of small molecules on Ru, Rh, Ir and NiAl, derived from measurements (three are those of functionals that match molecular beams, one of them RPBE), the mean absolute error was 0.41 eV (46% of the mean size) in rev-vdW-DF2, 0.50 (55%) in r²SCAN+rVV10, 0.35 (39%) in optB88-vdW and 0.16 (18%) in RPBE. On average rev-vdW-DF2 put the 7 from the gas 0.56 eV (77%) too low, the 5 splittings on the surface 0.29 eV (31%) too low and the 3 recombinations 0.28 eV (22%) too high. In rev-vdW-DF2, 29 differences between them of over 0.2 eV (0.87 on average) were 58% off, and 86% had the right sign. So rev-vdW-DF2 missed our pass mark (0.2 eV and 25%, with differences under 50% off and 85% right in sign). RPBE met it. Trends between faces are barely tested. No measured case had a halogen, a precursor or a large ligand, or was on Mo or a silicide.", "In all 26 whole reactions that were checked against tabulated enthalpies (of metal halides, carbonyls and RuO₄), all four methods put the way from the gaseous precursor to the film too far uphill, by a mean 1.6 to 1.9 eV a molecule (47% to 57% of the mean size). Their spread doesn't show this error, and how it's shared among the steps is unknown.", "A random 162 steps were searched again on PET-MAD alone, about three times as hard and from another seed. In rev-vdW-DF2 its top was over 0.1 eV lower (about 14% of a typical barrier) in 24, and that much higher in 11. Only 10 of the lower ones were converged saddles that lead to the products, and those were at most 0.5 eV lower.", "As a test of the program alone, VASP made r²SCAN+rVV10 single points on the same structures for 1099 steps of smaller fragments without spin. Its barriers differed from our DFT code's by a mean 0.004 eV (0.6% of their mean size), and by at most 0.03."], "outcome": "The top is a saddle that was converged on DFT's forces, with a negative curvature along its mode. DFT relaxations from its two sides gave the structures before and after it. Those could stop at 0.05 eV/Å, so either may be a shelf and no true minimum.", "top_above_the_reactants_eV": {"rev-vdW-DF2": 0.98, "r²SCAN+rVV10": 1.06, "optB88-vdW": 0.96, "RPBE": 0.63, "range": "0.43 eV, 47% of their mean size (0.10 eV without RPBE)"}, "reaction_energy_eV": {"rev-vdW-DF2": 0.56, "r²SCAN+rVV10": 0.72, "optB88-vdW": 0.54, "RPBE": -0.55, "range": "1.27 eV, 214% of their mean size (0.18 eV without RPBE)", "signs": "differ, but only by RPBE's"}, "rates": {"about": "By transition-state theory, at kT/h over the highest in free energy of the top and the two sides, with no tunnelling, diffusion or count of equivalent paths. Where two fragments meet, a constant is per site, and is to be multiplied by both coverages. The adsorbate's atoms vibrate harmonically on a rigid slab, with imaginary modes and those under 50 cm⁻¹ raised to that, which understates the entropy of what is loosely bound.", "°C": [200, 300, 400], "forward": {"rev-vdW-DF2_zero_point_change_to_the_top_eV": -0.03, "rev-vdW-DF2_prefactor_over_the_top_at_300_°C_per_s": "2.1e+13", "log10_rate_constant_per_s": {"rev-vdW-DF2": [3.1, 5.0, 6.2], "r²SCAN+rVV10": [2.3, 4.2, 5.6], "optB88-vdW": [3.4, 5.2, 6.4], "RPBE": [6.8, 8.0, 8.8], "range": [4.5, 3.8, 3.2], "range_without_RPBE": [1.1, 1.0, 0.8]}}, "backward": {"rev-vdW-DF2_zero_point_change_to_the_top_eV": -0.05, "rev-vdW-DF2_prefactor_over_the_top_at_300_°C_per_s": "7.5e+11", "log10_rate_constant_per_s": {"rev-vdW-DF2": [7.9, 8.6, 9.1], "r²SCAN+rVV10": [8.7, 9.3, 9.7], "optB88-vdW": [7.9, 8.6, 9.1], "RPBE": [-0.2, 1.9, 3.4], "range": [8.9, 7.4, 6.3], "range_without_RPBE": [0.8, 0.7, 0.6]}}}, "in_rev-vdW-DF2": {"apart": {"Ni(CH3C(O)CHC(CH2)O)(acac)*": "Ni to 2 Ni; C to 1 Ni (×6); O to 1 Ni (×2); O to 2 Ni", "Ni(acac)*": "Ni to 3 Ni; O to 1 Ni", "CH3C(O)CHC(CH2)O*": "C to 1 Ni (×3); O to 2 Ni; O to 1 Ni"}, "along_the_path": {"before": {"eV_against_the_top_on_the_structures_mesh": -0.88, "parting_Ni1–O6_Å": 1.89, "bonded": "Ni to 2 Ni; C to 1 Ni (×6); O to 1 Ni (×3); C to 2 Ni"}, "top": {"eV_against_the_top_on_the_structures_mesh": 0.0, "parting_Ni1–O6_Å": 2.53, "bonded": "Ni to 3 Ni; C to 2 Ni; C to 1 Ni (×4); O to 2 Ni; O to 1 Ni"}, "after": {"eV_against_the_top_on_the_structures_mesh": -0.02, "parting_Ni1–O6_Å": 3.45, "bonded": "Ni to 3 Ni; C to 2 Ni; C to 1 Ni (×4); O to 2 Ni (×2)"}}, "at_the_top": {"bonds_to_the_slab_Å": {"Ni1–Ni(s)": [2.29, 2.44, 2.71], "C2–Ni(s)": [2.1, 2.32], "C5–Ni(s)": [1.98], "O6–Ni(s)": [2.02, 2.1], "C7–Ni(s)": [2.13], "C9–Ni(s)": [2.14], "O14–Ni(s)": [1.94], "C21–Ni(s)": [2.14]}, "own_bonds_Å": {"C2–C5": 1.45, "C5–O6": 1.35, "C5–C7": 1.46, "C7–C9": 1.44, "C9–C10": 1.51, "C9–O14": 1.32, "C15–C19": 1.5, "Ni1–O20": 1.93, "C19–O20": 1.27, "C19–C21": 1.45, "C21–C23": 1.46, "C23–C24": 1.51, "Ni1–O28": 1.99, "C23–O28": 1.26}, "bader_charge_e": -0.99, "bader_charges_e": {"Ni1": 0.67, "C2": -0.21, "C5": 0.52, "O6": -1.05, "C7": -0.12, "C9": 0.62, "C10": 0.02, "O14": -1.07, "C15": 0.01, "C19": 0.78, "O20": -1.1, "C21": -0.15, "C23": 0.83, "C24": 0.0, "O28": -1.1}, "work_function_eV": {"clean": 5.34, "with_it": 4.19}, "d_band_centre_of_the_bonded_atoms_when_clean_eV": -1.46, "moment_of_the_cell_μB": {"clean": 64.57, "with_it": 64.34}, "largest_move_of_a_slab_atom_Å": 0.24, "wavenumbers_cm-1": "47i 59 65 73 82 93 101 130 137 139 147 152 160 184 206 208 219 237 247 260 276 297 305 317 355 380 383 429 486 497 503 549 589 591 621 656 684 806 809 853 876 893 896 908 960 970 980 983 985 998 1001 1121 1149 1204 1208 1260 1283 1327 1335 1337 1352 1365 1392 1398 1403 1406 1412 1419 1420 1456 1515 2899 2910 2924 2929 2965 2994 2995 3015 3024 3026 3036 3039 3041", "structure_Å": "Ni1 0.00 0.00 1.90; C2 4.88 -0.52 1.84; H3 4.87 0.55 2.13; H4 5.70 -1.08 2.31; C5 3.57 -1.15 1.85; O6 2.50 -0.35 1.67; C7 3.43 -2.58 2.06; H8 4.32 -3.06 2.48; C9 2.21 -3.34 2.17; C10 2.23 -4.62 2.98; H11 3.23 -5.08 3.00; H12 1.93 -4.37 4.01; H13 1.50 -5.34 2.58; O14 1.01 -2.84 1.91; C15 -3.30 2.24 3.18; H16 -4.03 1.43 3.02; H17 -3.22 2.42 4.27; H18 -3.66 3.16 2.71; C19 -1.95 1.84 2.66; O20 -1.69 0.60 2.63; C21 -0.98 2.88 2.36; H22 -1.33 3.89 2.58; C23 0.39 2.63 2.80; C24 1.20 3.79 3.31; H25 1.06 3.86 4.41; H26 2.27 3.63 3.12; H27 0.89 4.74 2.86; O28 0.90 1.48 2.89; Ni(s) -0.84 -1.26 -0.02; Ni(s) 1.60 -1.17 0.05; Ni(s) 0.42 0.96 -0.13; Ni(s) 4.26 -1.31 -0.01; Ni(s) 5.42 0.86 0.06; Ni(s) 2.89 0.91 0.05; Ni(s) 2.98 -3.45 0.17; Ni(s) 0.45 -3.39 0.14; Ni(s) -0.81 3.03 0.24"}}, "notes": ["Whatever has over nine atoms other than H is in a wider cell than the rest. Each energy is taken against its own cell's clean slab."], "doubts": ["Some of these results are doubtful; see the notes after them."], "notes_on_the_results": {"doubts": ["Ni(CH3C(O)CHC(CH2)O)(acac)* changes the cell's moment by -1.1 μB in rev-vdW-DF2, but by +1.0 in r²SCAN+rVV10, so their magnetic states may differ."]}, "run_times": ["a search for a fragment's poses with the learned potential PET-MAD (128 atoms): 1,203 s on 16 vCPUs (AMD EPYC).", "a search for a step's saddles with the learned potential PET-MAD (128 atoms): 5,604 s on 16 vCPUs (Intel Xeon).", "rev-vdW-DF2 search for a saddle and its ends in our DFT code, with the learned potential PET-MAD choosing the steps, 2 runs (128 atoms): 2,770 to 4,412 s each on 16 vCPUs (AMD EPYC, Intel Xeon).", "rev-vdW-DF2 relaxation of a slab in our DFT code (100 atoms): 535 s on 16 vCPUs (Intel Xeon).", "rev-vdW-DF2 single point on a slab in our DFT code, with a search for lower electronic states, 3 runs (100 to 128 atoms): 277 to 531 s each on 16 vCPUs (AMD EPYC, Intel Xeon).", "r²SCAN+rVV10 single point on a slab in our DFT code, with a search for lower electronic states, 2 runs (100 to 128 atoms): 543 to 1,089 s each on 16 vCPUs (AMD EPYC).", "optB88-vdW single point on a slab in our DFT code, with a search for lower electronic states, 2 runs (100 to 128 atoms): 264 to 272 s each on 16 vCPUs (AMD EPYC).", "RPBE single point on a slab in our DFT code, with a search for lower electronic states, 2 runs (100 to 128 atoms): 229 to 517 s each on 16 vCPUs (AMD EPYC, Intel Xeon).", "searches for saddles and their ends with a learned potential, and not DFT (128 atoms): 30 s on one shared H100.", "rev-vdW-DF2 force constants of an adsorbate by finite differences in our DFT code, 5 runs (128 atoms): 1,408 to 4,558 s each on 16 vCPUs (AMD EPYC, Intel Xeon)."]}